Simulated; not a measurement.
{"formula": "C8H13CuN5O7", "space_group": "P-1", "property": "Bader charges", "method": {"name": "r²SCAN+rVV10, with Bader's analysis of the density", "program": "our DFT code", "known_error": "In our tests on over 100 crystals, our DFT code's and VASP's mean charges of an element differed by 0.01 e in the median, and by about 0.3 e at most, in perchlorates, where our DFT code's match a calculation with all the electrons."}, "notes": ["Sites are numbered by element in the order of the structure's list, and are given only where an element's atoms differ by 0.05 e or more.", "A Bader charge is not an oxidation state: in a salt it's usually smaller, and in an alloy it also counts how the atoms share the space.", "Our own script averages the atoms' charges, and gives any maximum of the density on a bond between two like atoms of a non-metal or metalloid to those atoms.", "The remaining notes are on the crystal's structure and ground state.", "r²SCAN binds monovalent Cu in oxides too weakly against divalent Cu and the metal, by about 0.1 eV for each Cu atom in our test against measurement. So it makes Cu₂O unstable against CuO and Cu, though the real one is stable.", "Without a U, the gap in r²SCAN+rVV10 of a compound with moments on an open d shell can be several times too narrow.", "r²SCAN+rVV10 can choose the wrong magnetic order, or give one to a crystal that really has none."], "caution": "The crystal's structure or ground state is in some doubt; see the notes after the results.", "structure": {"cell": {"a": 6.631, "b": 7.449, "c": 12.976, "alpha": 86.04, "beta": 80.95, "gamma": 72.18}, "sites": [["Cu", "2i", 0.2526, 0.1233, 0.33], ["C", "2i", 0.2322, 0.3618, 0.1343], ["C", "2i", 0.241, 0.1277, 0.9151], ["C", "2i", 0.2496, 0.0808, 0.1002], ["C", "2i", 0.2485, 0.4486, 0.441], ["C", "2i", 0.251, 0.9366, 0.9159], ["C", "2i", 0.2611, 0.8318, 0.0079], ["C", "2i", 0.2667, 0.1398, 0.5508], ["C", "2i", 0.3136, 0.3265, 0.5351], ["O", "2i", 0.112, 0.777, 0.6407], ["O", "2i", 0.1866, 0.6239, 0.4513], ["O", "2i", 0.2615, 0.0462, 0.4736], ["O", "2i", 0.2428, 0.0769, 0.6424], ["O", "2i", 0.2685, 0.3751, 0.3526], ["O", "2i", 0.3045, 0.8537, 0.3031], ["O", "2i", 0.3456, 0.5717, 0.781], ["N", "2i", 0.2297, 0.3725, 0.033], ["N", "2i", 0.2322, 0.2425, 0.8331], ["N", "2i", 0.24, 0.1931, 0.0113], ["N", "2i", 0.2459, 0.1896, 0.1797], ["N", "2i", 0.2607, 0.8998, 0.1015], ["H", "2i", 0.1457, 0.7278, 0.5694], ["H", "2i", 0.1631, 0.8901, 0.637], ["H", "2i", 0.2213, 0.4826, 0.1785], ["H", "2i", 0.2514, 0.4078, 0.6059], ["H", "2i", 0.2642, 0.3689, 0.8337], ["H", "2i", 0.2443, 0.1865, 0.7615], ["H", "2i", 0.2366, 0.7783, 0.3547], ["H", "2i", 0.257, 0.8699, 0.8437], ["H", "2i", 0.2798, 0.8341, 0.2319], ["H", "2i", 0.2714, 0.6838, 0.0061], ["H", "2i", 0.2532, 0.6414, 0.7296], ["H", "2i", 0.489, 0.2896, 0.5266], ["H", "2i", 0.4884, 0.5571, 0.7444]], "relaxed_in": "r²SCAN+rVV10", "starting_structure": "a measured one from the Crystallography Open Database"}, "values": {"mean_charges_e": {"Cu": 1.26, "C": 0.96, "O": -1.25, "N": -1.12, "H": 0.42}, "charges_of_unlike_sites_e": {"C1": 1.11, "C2": 1.09, "C3": 1.58, "C4": 1.7, "C5": 0.01, "C6": 0.52, "C7": 1.74, "C8": -0.04, "N1": -0.72, "N2": -1.34, "N3": -0.96, "N4": -1.28, "N5": -1.32, "H1": 0.64, "H2": 0.64, "H3": 0.14, "H4": 0.07, "H5": 0.54, "H6": 0.52, "H7": 0.65, "H8": 0.13, "H9": 0.63, "H10": 0.12, "H11": 0.63, "H12": 0.12, "H13": 0.59}, "mean_basin_volumes_Å3": {"Cu": 10.9, "C": 7.1, "O": 16.5, "N": 14.1, "H": 3.5}}, "ground_state": {"method": "r²SCAN+rVV10", "program": "our DFT code", "energy_above_hull_meV_per_atom": 154, "magnetic_order": "ferromagnetic", "kind_of_order_is_decided_in_this_method": false}, "notes_on_the_results": {"notes": ["The remaining notes are on the crystal's structure and ground state.", "Its volume ends 6% smaller than in the measured structure from which it began. The calculation leaves out thermal and zero-point expansion.", "The magnetic order is undecided, since the lowest states are too close to rank with confidence."]}, "run_times": {"this_property": ["Our DFT code, r²SCAN+rVV10 single point with Bader charges (68 atoms, 80 k-points, spin-polarised): 4.6 min on 16 vCPUs (Intel Xeon)."]}}